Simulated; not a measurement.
{"formula": "Mg2PN3", "space_group": "Cmc2_1", "property": "vacancy", "of": {"defect": "Mg vacancy", "charge": 0}, "method": {"name": "r²SCAN supercell, relaxed in a fixed cell", "program": "dft", "known_error": "In 25 pure metals the vacancy's energy was 0.3 eV from the measured one on average and up to 1.1 eV off, and five vacancies other than O's in compounds with a gap were 0.2 to 1.1 eV too low; no alloy or metallic compound was checked, and of magnetic compounds only two oxides, whose O vacancies were 0.3 and 0.9 eV too high."}, "notes": ["It is in a supercell of 96 atoms that repeats every 11.0 Å.", "In the compound the chemical potential of Mg is at most its element's, and wherever it is lower, the vacancy costs less by as much.", "Only the neutral defect was calculated, though in a crystal with a gap a charged one may cost less.", "The remaining notes are on the crystal's structure and ground state.", "The gap in r²SCAN is typically 20 to 30% too narrow, by our tests."], "caution": "Some of these results are doubtful; see the notes after them.", "structure": {"cell": {"a": 9.723, "b": 5.653, "c": 4.708}, "sites": [["Mg", "8b", 0.1633, 0.1662, 0], ["P", "4a", 0, 0.338, 0.478], ["N", "4a", 0, 0.3901, 0.1236], ["N", "8b", 0.1405, 0.1968, 0.5498]], "relaxed_in": "r²SCAN", "starting_structure": "a calculated one from the Materials Project"}, "values": {"formation_energy_with_its_atom_put_in_its_element_eV": 6.18, "the_same_with_no_atom_moved_eV": 6.93, "element_as": "hcp Mg (space group P6_3/mmc)", "change_of_net_moment_muB": null}, "ground_state": {"method": "r²SCAN", "program": "dft", "energy_above_hull_meV_per_atom": 0, "magnetic_order": "none"}, "notes_on_the_results": {"notes": ["Relaxing moves the nearest atoms: 4 N by 0.07 to 0.24 Å outwards.", "It has a moment of 1.79 μB. This cell's electrons don't divide between the spins in whole numbers, as a lone defect's would, so its moment is unsure. The crystal's gap in r²SCAN is 4.30 eV, and the vacancy leaves 1.0 empty states in it, about 0.4 eV above the valence band, and 1.0 empty states about 0.1 eV above the valence band.", "Many real oxides, nitrides and halides trap a hole on one or two anions beside a cation's vacancy, and a functional without exact exchange tends to spread it. So such a vacancy's empty levels may lie much deeper in the gap, and nothing here shows that it is a shallow acceptor.", "A learned potential (PET-OMat) gave DFT its first guess, and found no other low minimum by pushing the atoms around this vacancy. Four further starting structures for DFT had a new bond between two of the vacancy's anions. Those gave no clearly lower form. Also relaxed: the same site from a starting structure with bonded anions, 2.48 eV higher (its largest move is N's 2.38 Å, its shortest new contact is N–N at 1.25 Å and its highest filled level lies about 0.5 eV above the valence band); the same site from a starting structure with bonded anions, 2.65 eV higher (its largest move is N's 0.81 Å and its shortest new contact is N–N at 1.70 Å); the same site from a starting structure with bonded anions, 3.28 eV higher (its largest move is N's 2.22 Å and its shortest new contact is N–N at 1.29 Å)."]}, "run_times": {"this_property": ["The learned potential PET-OMat, relaxations of a supercell with a vacancy (95 atoms, 1 defect position): 90 s on 16 vCPUs (AMD EPYC).", "r²SCAN relaxation in a fixed cell, 9 runs (9 k-points): from 50 s (95 atoms, 5 steps) to 4.0 min (95 atoms, spin-polarised, 13 steps) on 16 vCPUs, summing to 18 min.", "r²SCAN single point, 15 runs (95 atoms, spin-polarised): from 48 s (9 k-points) to 2.1 min (16 k-points) on 16 vCPUs (AMD EPYC), summing to 18 min.", "r²SCAN single point, 2 runs (12 atoms): 8 s (72 k-points) and 10 s (128 k-points) on 4 vCPUs (AMD EPYC).", "Together these used 10 vCPU-hours.", "Its runs, timed or not, include those on the perfect crystal, but not any shared ones behind its element's energy."]}}